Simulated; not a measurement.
{"formula": "Sr3Ru2O7", "space_group": "Ccce", "property": "shifts of the vibrations at Γ with pressure", "method": {"name": "harmonic modes at Γ, from force constants by displacements in r²SCAN, in cells with 2% less and more volume, with the shape and atoms relaxed, in the same magnetic order", "program": "The DFT code, with our own scripts for the modes and their slopes", "known_error": "In our only test on a metal, Sb, the slope was nearly twice the measured one, while in 14 insulators without moments, half of 62 measured slopes, all under 10 cm⁻¹ per GPa, were met within 0.4."}, "notes": ["A Grüneisen parameter is −d ln ν/d ln V, and a slope is that times the frequency over the bulk modulus, both at zero pressure and 0 K.", "Under 50 cm⁻¹ neither a Grüneisen parameter nor a slope counts as a value, since a small error in the forces can change them much.", "In our tests, two codes' Grüneisen parameters differed by up to 0.15 for lines above 170 cm⁻¹, and mostly by up to 0.4 for those from 90 to 150, and none under 90 was compared. For a line near 90 cm⁻¹ that pressure softens fast, they were −5.9 and −4.4.", "In our tests on 20 non-magnetic metals in r²SCAN, 1.5 times the k-points along each axis changed the highest line's Grüneisen parameter by 3% or less in 18, and by 10 and 14% in the other two.", "The k-points can move a metal's low modes far: in our tests a denser mesh raised one by half in one metal, and made a large imaginary one real in another.", "The remaining notes are on the crystal's structure and ground state.", "Without a U, r²SCAN can turn an insulating oxide or halide with moments into a metal.", "r²SCAN can give a metal moments that are too large, or that the real one lacks, and can choose the wrong order."], "caution": "Some of these results are doubtful; see the notes after them.", "structure": {"origin_choice": 2, "cell": {"a": 5.531, "b": 20.583, "c": 5.532}, "sites": [["Sr", "4a", 0, 0.25, 0.25], ["Sr", "8f", 0, 0.0644, 0.25], ["Ru", "8f", 0, 0.6531, 0.25], ["O", "4b", 0, 0.25, 0.75], ["O", "8f", 0, 0.5555, 0.25], ["O", "16i", 0.2144, 0.154, 0.0358]], "relaxed_in": "r²SCAN", "starting_structure": "a calculated one from the Materials Project"}, "values": {"highest_mode_slope_cm-1_per_GPa": 8.8, "highest_mode_gruneisen_parameter": 2.12, "least_gruneisen_parameter_of_modes_from_50_cm-1": 0.61, "modes": [{"frequency_cm-1": 44, "symmetry": "B3g", "allowed_in": "Raman", "gruneisen_parameter": null, "slope_cm-1_per_GPa": null, "kinetic_energy_and_motion": "O 67%, Sr 32%"}, {"frequency_cm-1": 60, "symmetry": "B1g", "allowed_in": "Raman", "gruneisen_parameter": 4.8, "slope_cm-1_per_GPa": 1.9, "kinetic_energy_and_motion": "O 53%, Sr 44%"}, {"frequency_cm-1": 78, "symmetry": "B3u", "allowed_in": "infrared", "gruneisen_parameter": 2.1, "slope_cm-1_per_GPa": 1.1, "kinetic_energy_and_motion": "Sr 88%"}, {"frequency_cm-1": 83, "symmetry": "B1u", "allowed_in": "infrared", "gruneisen_parameter": 2.0, "slope_cm-1_per_GPa": 1.1, "kinetic_energy_and_motion": "Sr 91%"}, {"frequency_cm-1": 90, "symmetry": "B3g", "allowed_in": "Raman", "gruneisen_parameter": 1.3, "slope_cm-1_per_GPa": 0.7, "kinetic_energy_and_motion": "Sr 48%, Ru 28%, O 24%"}, {"frequency_cm-1": 93, "symmetry": "B1g", "allowed_in": "Raman", "gruneisen_parameter": 1.8, "slope_cm-1_per_GPa": 1.1, "kinetic_energy_and_motion": "Sr 44%, O 30%, Ru 26%"}, {"frequency_cm-1": 99, "symmetry": "B3g", "allowed_in": "Raman", "gruneisen_parameter": 2.5, "slope_cm-1_per_GPa": 1.6, "kinetic_energy_and_motion": "Sr 85%"}, {"frequency_cm-1": 106, "symmetry": "B3u", "allowed_in": "infrared", "gruneisen_parameter": 2.6, "slope_cm-1_per_GPa": 1.8, "kinetic_energy_and_motion": "Sr 88%"}, {"frequency_cm-1": 113, "symmetry": "B1g", "allowed_in": "Raman", "gruneisen_parameter": 2.7, "slope_cm-1_per_GPa": 1.9, "kinetic_energy_and_motion": "Sr 86%"}, {"frequency_cm-1": 116, "symmetry": "B2g", "allowed_in": "Raman", "gruneisen_parameter": 2.2, "slope_cm-1_per_GPa": 1.6, "kinetic_energy_and_motion": "Sr 93%"}, {"frequency_cm-1": 118, "symmetry": "B1u", "allowed_in": "infrared", "gruneisen_parameter": 3.1, "slope_cm-1_per_GPa": 2.4, "kinetic_energy_and_motion": "Sr 80%"}, {"frequency_cm-1": 128, "symmetry": "B2u", "allowed_in": "infrared", "gruneisen_parameter": 0.8, "slope_cm-1_per_GPa": 0.7, "kinetic_energy_and_motion": "Sr 62%, O 38%"}, {"frequency_cm-1": 135, "symmetry": "B3g", "allowed_in": "Raman", "gruneisen_parameter": 2.1, "slope_cm-1_per_GPa": 1.8, "kinetic_energy_and_motion": "Sr 64%, Ru 25%"}, {"frequency_cm-1": 135, "symmetry": "B1g", "allowed_in": "Raman", "gruneisen_parameter": 2.2, "slope_cm-1_per_GPa": 1.9, "kinetic_energy_and_motion": "Sr 57%, Ru 30%"}, {"frequency_cm-1": 140, "symmetry": "B3u", "allowed_in": "infrared", "gruneisen_parameter": 2.5, "slope_cm-1_per_GPa": 2.2, "kinetic_energy_and_motion": "Sr 58%, Ru 25%, O 17%"}, {"frequency_cm-1": 141, "symmetry": "B1u", "allowed_in": "infrared", "gruneisen_parameter": 2.6, "slope_cm-1_per_GPa": 2.4, "kinetic_energy_and_motion": "Sr 61%, Ru 22%, O 17%"}, {"frequency_cm-1": 150, "symmetry": "Au", "allowed_in": "neither Raman nor infrared", "gruneisen_parameter": 2.0, "slope_cm-1_per_GPa": 2.0, "kinetic_energy_and_motion": "Sr 93%"}, {"frequency_cm-1": 160, "symmetry": "Ag", "allowed_in": "Raman", "gruneisen_parameter": 2.0, "slope_cm-1_per_GPa": 2.1, "kinetic_energy_and_motion": "Sr 66%, O 33%"}, {"frequency_cm-1": 160, "symmetry": "B3g", "allowed_in": "Raman", "gruneisen_parameter": 1.9, "slope_cm-1_per_GPa": 1.9, "kinetic_energy_and_motion": "Sr 57%, O 29%"}, {"frequency_cm-1": 161, "symmetry": "B2g", "allowed_in": "Raman", "gruneisen_parameter": 1.6, "slope_cm-1_per_GPa": 1.7, "kinetic_energy_and_motion": "Sr 93%"}, {"frequency_cm-1": 176, "symmetry": "B3u", "allowed_in": "infrared", "gruneisen_parameter": 1.72, "slope_cm-1_per_GPa": 1.9, "kinetic_energy_and_motion": "O 74%"}, {"frequency_cm-1": 178, "symmetry": "B2u", "allowed_in": "infrared", "gruneisen_parameter": 2.73, "slope_cm-1_per_GPa": 3.1, "kinetic_energy_and_motion": "Sr 54%, Ru 31%, O 16%"}, {"frequency_cm-1": 178, "symmetry": "B1g", "allowed_in": "Raman", "gruneisen_parameter": 1.74, "slope_cm-1_per_GPa": 2.0, "kinetic_energy_and_motion": "Sr 56%, O 37%"}, {"frequency_cm-1": 183, "symmetry": "Ag", "allowed_in": "Raman", "gruneisen_parameter": 1.58, "slope_cm-1_per_GPa": 1.9, "kinetic_energy_and_motion": "Ru 49%, O 48%"}, {"frequency_cm-1": 208, "symmetry": "B1u", "allowed_in": "infrared", "gruneisen_parameter": 1.39, "slope_cm-1_per_GPa": 1.9, "kinetic_energy_and_motion": "O 71%, Ru 18%"}, {"frequency_cm-1": 215, "symmetry": "B2g", "allowed_in": "Raman", "gruneisen_parameter": 0.86, "slope_cm-1_per_GPa": 1.2, "kinetic_energy_and_motion": "Ru 82%"}, {"frequency_cm-1": 221, "symmetry": "B2u", "allowed_in": "infrared", "gruneisen_parameter": 2.06, "slope_cm-1_per_GPa": 2.9, "kinetic_energy_and_motion": "O 55%, Sr 37%"}, {"frequency_cm-1": 228, "symmetry": "B3g", "allowed_in": "Raman", "gruneisen_parameter": 1.84, "slope_cm-1_per_GPa": 2.7, "kinetic_energy_and_motion": "O 56%, Ru 38%"}, {"frequency_cm-1": 229, "symmetry": "B3u", "allowed_in": "infrared", "gruneisen_parameter": 0.83, "slope_cm-1_per_GPa": 1.2, "kinetic_energy_and_motion": "O 99%"}, {"frequency_cm-1": 229, "symmetry": "B1u", "allowed_in": "infrared", "gruneisen_parameter": 0.86, "slope_cm-1_per_GPa": 1.3, "kinetic_energy_and_motion": "O 98%"}, {"frequency_cm-1": 236, "symmetry": "Ag", "allowed_in": "Raman", "gruneisen_parameter": 1.64, "slope_cm-1_per_GPa": 2.5, "kinetic_energy_and_motion": "O 42%, Ru 31%, Sr 27%"}, {"frequency_cm-1": 240, "symmetry": "B1g", "allowed_in": "Raman", "gruneisen_parameter": 1.81, "slope_cm-1_per_GPa": 2.8, "kinetic_energy_and_motion": "O 49%, Ru 46%"}, {"frequency_cm-1": 264, "symmetry": "B3g", "allowed_in": "Raman", "gruneisen_parameter": 1.01, "slope_cm-1_per_GPa": 1.7, "kinetic_energy_and_motion": "O 92%"}, {"frequency_cm-1": 265, "symmetry": "B1g", "allowed_in": "Raman", "gruneisen_parameter": 1.06, "slope_cm-1_per_GPa": 1.8, "kinetic_energy_and_motion": "O 90%"}, {"frequency_cm-1": 270, "symmetry": "Au", "allowed_in": "neither Raman nor infrared", "gruneisen_parameter": 0.81, "slope_cm-1_per_GPa": 1.4, "kinetic_energy_and_motion": "Ru 92%"}, {"frequency_cm-1": 275, "symmetry": "B3u", "allowed_in": "infrared", "gruneisen_parameter": 1.76, "slope_cm-1_per_GPa": 3.1, "kinetic_energy_and_motion": "O 78%, Ru 22%"}, {"frequency_cm-1": 280, "symmetry": "B1u", "allowed_in": "infrared", "gruneisen_parameter": 1.66, "slope_cm-1_per_GPa": 3.0, "kinetic_energy_and_motion": "O 70%, Ru 29%"}, {"frequency_cm-1": 298, "symmetry": "B3u", "allowed_in": "infrared", "gruneisen_parameter": 1.01, "slope_cm-1_per_GPa": 1.9, "kinetic_energy_and_motion": "O 51%, Ru 45%"}, {"frequency_cm-1": 298, "symmetry": "Au", "allowed_in": "neither Raman nor infrared", "gruneisen_parameter": 1.46, "slope_cm-1_per_GPa": 2.8, "kinetic_energy_and_motion": "O 94%"}, {"frequency_cm-1": 299, "symmetry": "B1u", "allowed_in": "infrared", "gruneisen_parameter": 1.0, "slope_cm-1_per_GPa": 1.9, "kinetic_energy_and_motion": "O 57%, Ru 38%"}, {"frequency_cm-1": 306, "symmetry": "B2g", "allowed_in": "Raman", "gruneisen_parameter": 1.46, "slope_cm-1_per_GPa": 2.9, "kinetic_energy_and_motion": "O 94%"}, {"frequency_cm-1": 308, "symmetry": "B3g", "allowed_in": "Raman", "gruneisen_parameter": 1.62, "slope_cm-1_per_GPa": 3.2, "kinetic_energy_and_motion": "O 79%, Ru 20%"}, {"frequency_cm-1": 308, "symmetry": "B1g", "allowed_in": "Raman", "gruneisen_parameter": 1.77, "slope_cm-1_per_GPa": 3.5, "kinetic_energy_and_motion": "O 75%, Ru 24%"}, {"frequency_cm-1": 318, "symmetry": "B3u", "allowed_in": "infrared", "gruneisen_parameter": 1.12, "slope_cm-1_per_GPa": 2.3, "kinetic_energy_and_motion": "O 73%, Ru 25%"}, {"frequency_cm-1": 320, "symmetry": "B1u", "allowed_in": "infrared", "gruneisen_parameter": 1.18, "slope_cm-1_per_GPa": 2.4, "kinetic_energy_and_motion": "O 76%, Ru 22%"}, {"frequency_cm-1": 336, "symmetry": "B2u", "allowed_in": "infrared", "gruneisen_parameter": 1.09, "slope_cm-1_per_GPa": 2.4, "kinetic_energy_and_motion": "O 81%, Ru 19%"}, {"frequency_cm-1": 337, "symmetry": "B3g", "allowed_in": "Raman", "gruneisen_parameter": 0.85, "slope_cm-1_per_GPa": 1.8, "kinetic_energy_and_motion": "O 61%, Ru 37%"}, {"frequency_cm-1": 337, "symmetry": "B3u", "allowed_in": "infrared", "gruneisen_parameter": 0.78, "slope_cm-1_per_GPa": 1.7, "kinetic_energy_and_motion": "O 79%, Ru 20%"}, {"frequency_cm-1": 350, "symmetry": "B1g", "allowed_in": "Raman", "gruneisen_parameter": 0.68, "slope_cm-1_per_GPa": 1.5, "kinetic_energy_and_motion": "O 74%, Ru 22%"}, {"frequency_cm-1": 350, "symmetry": "B1u", "allowed_in": "infrared", "gruneisen_parameter": 0.65, "slope_cm-1_per_GPa": 1.5, "kinetic_energy_and_motion": "O 79%, Ru 19%"}, {"frequency_cm-1": 373, "symmetry": "B3g", "allowed_in": "Raman", "gruneisen_parameter": 0.61, "slope_cm-1_per_GPa": 1.5, "kinetic_energy_and_motion": "O 84%"}, {"frequency_cm-1": 374, "symmetry": "B1g", "allowed_in": "Raman", "gruneisen_parameter": 0.61, "slope_cm-1_per_GPa": 1.5, "kinetic_energy_and_motion": "O 82%, Ru 16%"}, {"frequency_cm-1": 397, "symmetry": "Ag", "allowed_in": "Raman", "gruneisen_parameter": 0.89, "slope_cm-1_per_GPa": 2.3, "kinetic_energy_and_motion": "O 88%"}, {"frequency_cm-1": 399, "symmetry": "B2g", "allowed_in": "Raman", "gruneisen_parameter": 1.03, "slope_cm-1_per_GPa": 2.6, "kinetic_energy_and_motion": "O 99%"}, {"frequency_cm-1": 414, "symmetry": "Au", "allowed_in": "neither Raman nor infrared", "gruneisen_parameter": 1.05, "slope_cm-1_per_GPa": 2.8, "kinetic_energy_and_motion": "O 99%"}, {"frequency_cm-1": 461, "symmetry": "B2u", "allowed_in": "infrared", "gruneisen_parameter": 2.4, "slope_cm-1_per_GPa": 7.2, "kinetic_energy_and_motion": "O 94%; stretches Ru–O"}, {"frequency_cm-1": 487, "symmetry": "B2g", "allowed_in": "Raman", "gruneisen_parameter": 2.82, "slope_cm-1_per_GPa": 8.8, "kinetic_energy_and_motion": "O 94%; stretches Ru–O"}, {"frequency_cm-1": 509, "symmetry": "Au", "allowed_in": "neither Raman nor infrared", "gruneisen_parameter": 2.21, "slope_cm-1_per_GPa": 7.2, "kinetic_energy_and_motion": "O 95%; stretches Ru–O"}, {"frequency_cm-1": 552, "symmetry": "B2g", "allowed_in": "Raman", "gruneisen_parameter": 4.34, "slope_cm-1_per_GPa": 15.5, "kinetic_energy_and_motion": "O 95%; stretches Ru–O"}, {"frequency_cm-1": 563, "symmetry": "B2u", "allowed_in": "infrared", "gruneisen_parameter": 2.14, "slope_cm-1_per_GPa": 7.8, "kinetic_energy_and_motion": "O 97%; stretches Ru–O"}, {"frequency_cm-1": 578, "symmetry": "B3g", "allowed_in": "Raman", "gruneisen_parameter": 2.78, "slope_cm-1_per_GPa": 10.4, "kinetic_energy_and_motion": "O 92%; stretches Ru–O"}, {"frequency_cm-1": 578, "symmetry": "B1g", "allowed_in": "Raman", "gruneisen_parameter": 2.78, "slope_cm-1_per_GPa": 10.4, "kinetic_energy_and_motion": "O 92%; stretches Ru–O"}, {"frequency_cm-1": 582, "symmetry": "B1u", "allowed_in": "infrared", "gruneisen_parameter": 2.71, "slope_cm-1_per_GPa": 10.2, "kinetic_energy_and_motion": "O 92%; stretches Ru–O"}, {"frequency_cm-1": 583, "symmetry": "B3u", "allowed_in": "infrared", "gruneisen_parameter": 2.71, "slope_cm-1_per_GPa": 10.2, "kinetic_energy_and_motion": "O 92%; stretches Ru–O"}, {"frequency_cm-1": 585, "symmetry": "Au", "allowed_in": "neither Raman nor infrared", "gruneisen_parameter": 3.96, "slope_cm-1_per_GPa": 15.0, "kinetic_energy_and_motion": "O 100%; stretches Ru–O"}, {"frequency_cm-1": 596, "symmetry": "Ag", "allowed_in": "Raman", "gruneisen_parameter": 1.16, "slope_cm-1_per_GPa": 4.5, "kinetic_energy_and_motion": "O 90%; stretches Ru–O"}, {"frequency_cm-1": 626, "symmetry": "Ag", "allowed_in": "Raman", "gruneisen_parameter": 1.63, "slope_cm-1_per_GPa": 6.6, "kinetic_energy_and_motion": "O 100%; stretches Ru–O"}, {"frequency_cm-1": 628, "symmetry": "B2g", "allowed_in": "Raman", "gruneisen_parameter": 1.99, "slope_cm-1_per_GPa": 8.1, "kinetic_energy_and_motion": "O 99%; stretches Ru–O"}, {"frequency_cm-1": 643, "symmetry": "B2u", "allowed_in": "infrared", "gruneisen_parameter": 2.12, "slope_cm-1_per_GPa": 8.8, "kinetic_energy_and_motion": "O 100%; stretches Ru–O"}], "bulk_modulus_GPa": 155, "percent_change_of_axes_for_1_percent_of_volume": {"a": 0.36, "b": 0.28, "c": 0.36}}, "ground_state": {"method": "r²SCAN", "program": "dft", "energy_above_hull_meV_per_atom": 0, "magnetic_order": "ferromagnetic", "kind_of_order_is_decided_in_this_method": false}, "notes_on_the_results": {"notes": ["If it's really a metal, free electrons largely hide the infrared lines.", "In its harmonic spectrum, by frozen waves, a mode at Γ or on the zone's boundary is too soft, beside the calculation's noise, to be sure of its frequency or that it's real.", "The remaining notes are on the crystal's structure and ground state.", "The magnetic order is undecided, since the lowest states are too close to rank with confidence.", "The ground state leaves out spin–orbit coupling, which is strong on Ru, and can change or remove the moments, and with them the order and any gap."]}, "run_times": {"this_property": ["r²SCAN relaxation in a fixed cell, 8 runs (24 atoms, 270 k-points, spin-polarised): from 43 s (4 steps) to 75 s (5 steps) on 16 vCPUs (AMD EPYC), summing to 7.4 min.", "r²SCAN finite-difference Γ-point phonons with their ground state, 3 runs (24 atoms, 270 k-points, spin-polarised): 47 to 51 min each on 16 vCPUs (AMD EPYC), summing to 2.4 h.", "Together these used 41 vCPU-hours."]}}